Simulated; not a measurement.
{"formula": "Sr5Cr2N7", "space_group": "P-1", "property": "band gap", "method": {"name": "HSE06, without phonons or spin–orbit coupling, but for the values that name the coupling", "program": "dft", "known_error": "In our tests on eight compounds of Cr, Fe, Co or Ni without moments, HSE06's gap was always wider than the measured one, by 0.5 to 2.3 eV, about as much as it lay above plain r²SCAN's."}, "notes": ["Coordinates of k are in the reciprocal axes of the conventional cell."], "values": {"band_gap_eV": 2.16, "gap_type": "indirect, but nearly direct", "valence_top_at": "zone-boundary point k = (0, 0, 0.5)", "conduction_bottom_at": "zone-boundary point k = (0.5, 0, 0.5)", "least_direct_gap_eV": 2.18, "least_direct_gap_at": "zone-boundary point k = (0.5, 0, 0.5)", "band_gap_with_spin_orbit_eV": 2.16}, "structure": {"cell": {"a": 6.292, "b": 8.905, "c": 9.024, "alpha": 65.31, "beta": 82.45, "gamma": 90.24}, "sites": [["Sr", "2i", 0.0954, 0.2131, 0.4173], ["Sr", "2i", 0.2118, 0.413, 0.6521], ["Sr", "2i", 0.228, 0.0112, 0.078], ["Sr", "2i", 0.3552, 0.5866, 0.165], ["Sr", "2i", 0.3864, 0.8415, 0.7327], ["Cr", "2i", 0.0731, 0.3656, 0.0237], ["Cr", "2i", 0.3812, 0.7847, 0.406], ["N", "2i", 0.0591, 0.558, 0.8302], ["N", "2i", 0.0797, 0.7924, 0.9798], ["N", "2i", 0.161, 0.673, 0.3948], ["N", "2i", 0.273, 0.9474, 0.4441], ["N", "2i", 0.3236, 0.3101, 0.0724], ["N", "2i", 0.4491, 0.1435, 0.782], ["N", "2i", 0.4793, 0.3375, 0.4348]], "relaxed_in": "r²SCAN", "starting_structure": "a guess, made by putting other elements into another crystal's structure, and relaxing or resizing it with learned potentials"}, "ground_state": {"method": "r²SCAN", "program": "dft", "energy_above_hull_meV_per_atom": 0, "band_gap_eV": 1.11, "magnetic_order": "none"}, "notes_on_the_results": {"notes": ["Spin–orbit coupling doesn't change the gap in r²SCAN on this structure, and so is taken not to change HSE06's."]}, "run_times": {"this_property": ["HSE06 single point with band energies (28 atoms, 45 k-points, bands at 10 k-points): 62 s on 32 vCPUs (AMD EPYC).", "r²SCAN+SOC single point with band energies (28 atoms, 36 k-points, with a search for the band edges over many further k-points): 41 s on 16 vCPUs (AMD EPYC).", "Together these used 44 vCPU-minutes.", "Of these, the runs added for a study of the band edges with spin–orbit coupling (methods run: r²SCAN+SOC) used 11 vCPU-minutes.", "A calculation may also rest on runs that weren't added for it."]}}